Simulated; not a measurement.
{"formula": "Ba3AlBi3", "space_group": "Cmce", "property": "band gap", "method": {"name": "HSE06, without phonons or spin–orbit coupling, but for the values that name the coupling", "program": "dft", "known_error": "In our tests on 56 compounds of Tl, Pb or Bi, HSE06 without spin–orbit coupling missed the measured gap by 0.5 eV on average, and was usually too wide."}, "notes": ["The change that spin–orbit coupling makes to the gap is from HSE06 made self-consistent with it.", "The gap with the coupling is the one to compare with measurement.", "In our tests on 16 gaps under 4 eV, HSE06 with the coupling was 0.2 eV narrower than measured on average, and it can be 1 eV narrower in an ionic crystal.", "The remaining notes are on the crystal's structure and ground state.", "The ground state's band edges weren't searched for again with spin–orbit coupling, so its gap with that may be too wide. The ground state's two gaps alone don't show whether spin–orbit coupling has inverted the bands."], "caution": "Some of these results are doubtful; see the notes after them.", "values": {"band_gap_eV": 0.76, "gap_type": "direct", "valence_top_at": "Γ", "conduction_bottom_at": "Γ", "least_direct_gap_eV": 0.76, "band_gap_with_spin_orbit_eV": 0.19, "least_direct_gap_with_spin_orbit_eV": 0.19}, "structure": {"cell": {"a": 21.522, "b": 7.311, "c": 14.352}, "sites": [["Ba", "8f", 0, 0.189, 0.1459], ["Ba", "16g", 0.174, 0.1971, 0.8715], ["Al", "8d", 0.4145, 0, 0], ["Bi", "8f", 0, 0.2072, 0.3957], ["Bi", "16g", 0.1599, 0.2037, 0.6214]], "relaxed_in": "r²SCAN+rVV10", "starting_structure": "a calculated one from the Alexandria database"}, "ground_state": {"method": "r²SCAN+rVV10", "program": "dft", "energy_above_hull_meV_per_atom": 0, "band_gap_eV": 0.56, "band_gap_with_spin_orbit_eV": 0.08, "magnetic_order": "none"}, "notes_on_the_results": {"notes": ["In so narrow a gap the coupling may have inverted the bands, which this calculation doesn't check."]}, "run_times": {"this_property": ["HSE06 single point with band energies, 2 runs (28 atoms): 29 s (6 k-points, bands at 4 k-points) and 39 s (12 k-points, bands at 3 k-points) on 32 vCPUs (AMD EPYC).", "HSE06+SOC single point (28 atoms, 12 k-points): 4.4 min on 32 vCPUs (AMD EPYC).", "HSE06+SOC single point with band energies, 2 runs (28 atoms, 12 k-points, bands at 4 k-points): 20 to 36 min each on 8 vCPUs.", "Together these used 10 vCPU-hours."]}}